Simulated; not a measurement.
{"material": "I4₁/amd MoB(001) on Pm-3n V₃Sn(100)", "family": "joints between two conductors", "design": {"substrate": "V3Sn", "film": "MoB", "fit": 1}, "method": "One abrupt interface between two stoichiometric slabs in vacuum, at 0 K, with the film strained to the substrate. Indices are on the axes of each space group's standard setting. Each crystal was relaxed beforehand in r²SCAN+rVV10 in VASP. The learned potential PET-MAD ranked its faces and endings, and with D3 chose the arrangement, and but for magnetic metals and some other magnets set the film's thinning and inner displacements and each slab's far face, which DFT holds as they are. r²SCAN+rVV10 in our DFT code (PAW, 480 eV, dipole correction) relaxed up to 6 Å on each side of the interface, and the same atoms of each slab alone, for up to three pairs of endings. The values are those of the pair with the highest work of separation less the cost of its two cuts, which is the potential's less what the bare slabs gain in DFT.", "check_against_measurements": {"summary": "The works were compared with published values for 30 pairs. The 6 pairs of solid elements, whose values rest on estimated surface energies, were 0.27 J/m² off (root mean square), but the 24 of a metal on a carbide, nitride or boride, mostly measured as liquid drops and then raised by 28% (the median by which the solid metals' calculated surface energies exceed their liquids' measured surface tensions), were 1.3 J/m² too high on average, and their differences hardly beat predicting none (1.15 against 1.26 J/m²). The work functions of 41 faces, nearly all of elements, were 0.31 eV off, and 0.11 eV too low on average. Works between other compounds, and the distance, are unchecked. About a fifth of the library was added after this comparison: most of its magnets, ordered alloys and semimetals, every crystal of over 24 atoms, and those with Pr, Nd or a noble gas.", "properties": {"work of separation": {"bar": "missed, with an error in a change of 1.18 J/m², against a bar of 0.45 and 1.44 for predicting no change", "least_change_taken_as_resolved": "1.45 J/m²"}, "contact potential": {"bar": "missed, with an error in a change of 0.41 eV, against a bar of 0.30 and 0.82 for predicting no change", "least_change_taken_as_resolved": "0.45 eV"}}}, "warnings": ["Nothing tests how far the two crystals would react in time, or whether this interface could be grown. Other faces, endings or oxygen contents can give very different values."], "substrate": {"formula": "V3Sn", "space_group": "Pm-3n", "lattice_lengths_A": [4.928, 4.928, 4.928], "face": "(100)", "cells_in_the_ending": 1, "outer_planes_before_relaxing": "V, V₂Sn at 1.2 Å, V at 2.5 Å", "on_the_relaxed_bare_face": "each element's outermost atom lies at a depth of 0.0 Å for V and 0.7 Å for Sn", "bare_work_function_eV": 3.72}, "film": {"formula": "MoB", "space_group": "I4_1/amd", "lattice_lengths_A": [3.115, 3.115, 16.951], "face": "(001)", "cells_in_the_ending": 1, "outer_planes_before_relaxing": "B, Mo at 0.7 Å, Mo at 2.5 Å", "on_the_relaxed_bare_face": "each element's outermost atom lies at a depth of 0.0 Å for B and 0.4 Å for Mo", "note": "The lattice lengths are the unstrained crystal's, and the bare levels the strained film's.", "bare_work_function_eV": 4.69}, "fit": "5 cells of MoB(001) on 2 of V₃Sn(100), with [120] along [011], in 48.6 Å² and 100 atoms; the film is strained by +0.1% and +0.1% in the plane and +0.1% along its normal", "values": {"work_of_separation_J_per_m2": 4.05, "shortest_distance_across_A": 2.18, "contact_potential_eV": 0.97}, "standard_errors": {"work_of_separation_J_per_m2": 0.07, "contact_potential_eV": 0.37, "shortest_distance_across_A": 0.01}, "definitions": {"work_of_separation_J_per_m2": "The energy to part the interface into two relaxed slabs, with the film still strained.", "shortest_distance_across_A": "The shortest distance between an atom of the substrate and one of the film.", "contact_potential_eV": "The film's work function less the substrate's, on the bare faces that join.", "standard_errors": "Rough allowances for tied endings, a field in a slab, charge in r²SCAN's bands or a semimetal's gap on the k-mesh. They aren't statistical, and leave out the method's own error."}, "search": ["the learned potential PET-MAD, with D3's dispersion, relaxed 32 placings of 2 pairs of endings, and has a work of separation of 4.37 J/m² for this one", "V₃Sn ends, before relaxing and in one cell of its face, in V, V₂Sn at 1.2 Å, V at 2.5 Å", "MoB ends, before relaxing and in one cell of its face, in B, Mo at 0.7 Å, Mo at 2.5 Å"], "other_endings": ["in the same DFT with V₃Sn ending in V₂Sn, V at 1.2 Å, V₂Sn at 2.5 Å, which ranks 0.09 J/m² behind: contact potential +0.23 eV and work of separation 3.92 J/m², with a bare work function of 4.46 eV for V₃Sn and B–V nearest across (its joined cell's furthest atom, of B, moved 0.23 Å)", "another pair of endings ties with the first, in this ranking or in the potential's alone, so its values could have come first"], "bonding": "shortest distance across 2.18 Å (B–V, the film's atom first); contacts within 1.17 times their covalent radii and 0.7 Å of both atoms' shortest: B–V 24.7 per nm² at 2.18–2.64 Å, Mo–V 16.5 per nm² at 2.56–2.79 Å, Mo–Sn 4.1 per nm² at 3.07 Å", "structure": {"cell_A": [[4.928, 4.928, 0.0], [-4.928, 4.928, 0.0], [0.0, 0.0, 38.4]], "symbols": "V V Sn V V V Sn V V V Sn V V V Sn V V V Sn V V V Sn V V V Sn V V V Sn V V V Sn V V V Sn V B Mo Mo B B Mo Mo B B Mo Mo B B Mo Mo B B Mo Mo B B Mo Mo B B Mo Mo B B Mo Mo B B Mo Mo B B Mo Mo B B Mo Mo B B Mo Mo B B Mo Mo B B Mo Mo B B Mo Mo B", "substrate_atoms": 40, "positions_from_the_learned_potential_A": [[-3.98, 4.91, 7.73], [-0.96, 4.91, 7.73], [-2.47, 7.37, 7.51], [-0.0, 2.45, 8.84], [-2.47, 6.18, 10.09], [2.46, 3.66, 10.08], [-0.0, 9.84, 10.21], [-0.0, 2.45, 11.32], [-3.7, 4.93, 12.59], [-1.23, 4.93, 12.59], [2.46, 2.46, 12.59], [-0.0, 2.46, 13.81], [-2.48, 6.13, 14.95], [2.45, 3.7, 14.96], [-0.01, 9.84, 15.11], [0.01, 2.45, 16.1], [-3.78, 4.98, 17.8], [-1.14, 4.85, 17.81], [-2.47, 7.35, 17.37], [0.0, 2.45, 18.22], [0.95, 4.91, 7.73], [3.97, 4.91, 7.73], [2.46, 7.37, 7.51], [-0.0, 7.38, 8.84], [2.46, 6.18, 10.09], [-2.47, 3.66, 10.08], [-0.0, 4.91, 10.21], [-0.0, 7.38, 11.32], [1.23, 4.93, 12.59], [3.7, 4.93, 12.59], [2.46, 7.39, 12.59], [0.0, 7.38, 13.82], [2.46, 6.13, 14.95], [-2.47, 3.71, 14.95], [-0.01, 4.93, 15.11], [0.0, 7.38, 16.15], [1.18, 5.01, 17.8], [3.76, 4.82, 17.81], [-2.45, 2.47, 17.36], [0.0, 7.39, 18.23], [0.5, 3.93, 30.89], [1.48, 1.96, 30.56], [0.49, 3.93, 28.66], [1.48, 1.96, 28.03], [1.97, 3.44, 26.96], [-1.97, 6.4, 26.26], [1.97, 3.44, 24.48], [-1.97, 6.39, 23.78], [2.46, 4.92, 22.75], [-1.47, 7.88, 22.07], [2.46, 4.92, 20.31], [-1.48, 7.96, 19.71], [-1.48, 7.87, 30.89], [-0.49, 5.9, 30.56], [-1.48, 7.87, 28.66], [-0.49, 5.9, 28.03], [0.0, 7.38, 26.96], [0.99, 5.41, 26.26], [0.0, 7.38, 24.48], [0.98, 5.4, 23.78], [0.49, 8.87, 22.76], [1.47, 6.88, 22.07], [0.51, 8.85, 20.25], [1.48, 6.8, 19.71], [-0.49, 0.98, 30.89], [0.49, 8.86, 30.56], [-0.49, 0.97, 28.66], [0.49, 8.86, 28.03], [-3.94, 5.41, 26.96], [-2.96, 3.44, 26.26], [-3.94, 5.42, 24.48], [-2.96, 3.44, 23.78], [1.48, 1.96, 22.75], [-2.46, 4.92, 22.05], [1.51, 1.96, 20.19], [-2.46, 4.92, 19.68], [-2.46, 4.92, 30.89], [-1.48, 2.95, 30.56], [-2.46, 4.92, 28.66], [-1.48, 2.94, 28.03], [-0.98, 4.42, 26.96], [0.0, 2.45, 26.26], [-0.98, 4.42, 24.48], [0.0, 2.45, 23.78], [-0.49, 5.89, 22.76], [0.48, 3.91, 22.03], [-0.51, 5.91, 20.25], [0.46, 4.0, 19.64], [1.48, 6.89, 30.89], [2.47, 4.92, 30.56], [1.48, 6.89, 28.66], [2.46, 4.92, 28.03], [2.96, 6.39, 26.96], [3.94, 4.42, 26.26], [2.96, 6.4, 24.48], [3.95, 4.43, 23.78], [-1.48, 2.95, 22.75], [-0.48, 1.0, 22.04], [-1.51, 2.94, 20.19], [-0.46, 0.9, 19.65]], "relaxed_positions_A": [[-3.98, 4.91, 7.73], [-0.96, 4.91, 7.73], [-2.47, 7.37, 7.51], [-0.0, 2.45, 8.84], [-2.47, 6.18, 10.09], [2.46, 3.66, 10.08], [-0.0, 9.84, 10.21], [-0.0, 2.45, 11.32], [-3.7, 4.93, 12.59], [-1.23, 4.93, 12.59], [2.46, 2.46, 12.59], [-0.0, 2.46, 13.85], [-2.46, 6.15, 14.96], [2.46, 3.69, 14.98], [0.0, 9.85, 15.12], [-0.0, 2.46, 16.13], [-3.8, 5.01, 17.91], [-1.12, 4.83, 17.91], [-2.47, 7.36, 17.41], [0.0, 2.46, 18.3], [0.95, 4.91, 7.73], [3.97, 4.91, 7.73], [2.46, 7.37, 7.51], [-0.0, 7.38, 8.84], [2.46, 6.18, 10.09], [-2.47, 3.66, 10.08], [-0.0, 4.91, 10.21], [-0.0, 7.38, 11.32], [1.23, 4.93, 12.59], [3.7, 4.93, 12.59], [2.46, 7.39, 12.59], [-0.0, 7.39, 13.85], [2.47, 6.15, 14.97], [-2.47, 3.69, 14.97], [0.0, 4.92, 15.12], [-0.0, 7.39, 16.14], [1.18, 5.05, 17.91], [3.75, 4.79, 17.91], [-2.45, 2.48, 17.41], [-0.0, 7.38, 18.31], [0.49, 3.94, 31.01], [1.48, 1.96, 30.68], [0.49, 3.93, 28.78], [1.48, 1.96, 28.15], [1.97, 3.44, 27.08], [-1.97, 6.4, 26.38], [1.96, 3.45, 24.6], [-1.97, 6.4, 23.9], [2.46, 4.92, 22.85], [-1.46, 7.87, 22.19], [2.46, 4.92, 20.38], [-1.46, 7.94, 19.83], [-1.48, 7.88, 31.01], [-0.49, 5.91, 30.68], [-1.48, 7.88, 28.78], [-0.49, 5.9, 28.15], [0.0, 7.38, 27.08], [0.99, 5.41, 26.38], [0.0, 7.38, 24.62], [0.98, 5.41, 23.89], [0.49, 8.87, 22.87], [1.46, 6.89, 22.19], [0.51, 8.86, 20.36], [1.46, 6.83, 19.83], [-0.49, 0.98, 31.01], [0.49, 8.86, 30.68], [-0.49, 0.98, 28.78], [0.49, 8.86, 28.15], [-3.94, 5.41, 27.08], [-2.96, 3.44, 26.38], [-3.95, 5.42, 24.6], [-2.96, 3.44, 23.9], [1.49, 1.96, 22.84], [-2.46, 4.92, 22.17], [1.52, 1.97, 20.3], [-2.46, 4.92, 19.78], [-2.46, 4.92, 31.01], [-1.48, 2.95, 30.68], [-2.46, 4.92, 28.78], [-1.48, 2.95, 28.15], [-0.98, 4.43, 27.08], [0.0, 2.46, 26.38], [-0.98, 4.42, 24.6], [0.0, 2.46, 23.88], [-0.49, 5.9, 22.87], [0.49, 3.92, 22.15], [-0.51, 5.91, 20.36], [0.47, 4.0, 19.76], [1.48, 6.89, 31.01], [2.46, 4.92, 30.68], [1.48, 6.89, 28.78], [2.46, 4.92, 28.15], [2.96, 6.4, 27.08], [3.94, 4.43, 26.38], [2.97, 6.39, 24.6], [3.94, 4.43, 23.89], [-1.49, 2.95, 22.84], [-0.49, 0.99, 22.15], [-1.52, 2.94, 20.3], [-0.47, 0.92, 19.76]], "largest_force_eV_per_A": 0.063}, "run_times": ["structure search with the learned potential PET-MAD and D3 (100 atoms): 140 s on 16 vCPUs (Intel Xeon).", "r²SCAN+rVV10 relaxation of a slab in our DFT code, 5 runs (40 to 100 atoms): 35 to 251 s each on 16 vCPUs (AMD EPYC, Intel Xeon).", "r²SCAN+rVV10 single point of a slab in our DFT code, 5 runs (40 to 100 atoms): 22 to 269 s each on 16 vCPUs (AMD EPYC)."]}